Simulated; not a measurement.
{"formula": "NaCd2ScCl8", "space_group": "P2/m", "property": "band gap", "method": {"name": "HSE06, without phonons or spin–orbit coupling, but for the values that name the coupling", "program": "dft"}, "notes": ["Coordinates of k are in the reciprocal axes of the conventional cell."], "structure": {"cell": {"a": 5.911, "b": 7.814, "c": 6.267, "beta": 90.03}, "sites": [["Na", "1a", 0, 0, 0], ["Cd", "2l", 0.5, 0.245, 0.5], ["Sc", "1b", 0, 0.5, 0], ["Cl", "2m", 0.2629, 0, 0.3453], ["Cl", "2n", 0.2535, 0.5, 0.3319], ["Cl", "4o", 0.2366, 0.2727, 0.8419]], "relaxed_in": "r²SCAN+rVV10", "starting_structure": "a calculated one from the Alexandria database"}, "values": {"band_gap_eV": 4.76, "gap_type": "indirect", "valence_top_at": "zone-boundary point k = (0, 0.5, 0)", "conduction_bottom_at": "zone-boundary point k = (0.5, 0, −0.5)", "least_direct_gap_eV": 4.84, "least_direct_gap_at": "Γ", "band_gap_with_spin_orbit_eV": 4.76}, "ground_state": {"method": "r²SCAN+rVV10", "program": "dft", "energy_above_hull_meV_per_atom": 26, "band_gap_eV": 3.76, "magnetic_order": "none"}, "notes_on_the_results": {"notes": ["Spin–orbit coupling doesn't change the gap in r²SCAN on this structure, and so is taken not to change HSE06's."], "on_the_method": {"known_error": "In our tests on ten ionic halides to which it gave 4 to 6 eV, HSE06 was 1.1 to 2.6 eV narrower than the measured band gap."}}, "run_times": {"this_property": ["HSE06 single point with band energies (12 atoms, 24 k-points, bands at 7 k-points): 20 s on 16 vCPUs (Intel Xeon).", "r²SCAN single point, 2 runs (12 atoms): 11 s (36 k-points) and 33 s (144 k-points) on 4 vCPUs (Intel Xeon).", "r²SCAN single point with band energies (12 atoms, 36 k-points, bands at 99 k-points): 11 s on 16 vCPUs (Intel Xeon).", "r²SCAN single point with band energies (12 atoms, 36 k-points, bands at 24 k-points): 22 s on 4 vCPUs (Intel Xeon).", "r²SCAN+SOC single point with band energies (12 atoms, 36 k-points, with a search for the band edges over many further k-points): 18 s on 16 vCPUs (Intel Xeon).", "Together these used 17 vCPU-minutes.", "Of these, the runs added for a study of the band edges with spin–orbit coupling (methods run: r²SCAN, r²SCAN+SOC) used 12 vCPU-minutes.", "A calculation may also rest on runs that weren't added for it."]}}